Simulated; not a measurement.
{"formula": "CH3EuO7S", "space_group": "P4_1", "property": "refractive index and optical absorption", "method": {"name": "r²SCAN+rVV10 by independent particles, moved to HSE06's gap, without excitons, local fields, phonons or spin–orbit coupling", "program": "dft", "known_error": "We have no test on magnets, and in our tests on 54 other crystals with direct gaps over 1.2 eV, it missed the refractive index measured below the gap by 3% on average."}, "notes": ["Spin–orbit coupling, which is left out, splits a partly filled f shell, and may change the gap and this spectrum markedly.", "The onsets share the error of HSE06's gap. We have no test on trivalent europium, whose empty 4f level may set the gap, and in our tests on three chalcogenides of divalent europium, whose gaps start from 4f levels, HSE06 was 1 to 1.5 eV narrower than the measured gap.", "The remaining notes are on the crystal's structure and ground state.", "r²SCAN puts Eu's filled 4f levels too high, which narrows the gap of a compound of divalent Eu or closes it, and its volume can be 5% too small. It also binds trivalent Eu too weakly, by about 0.6 eV for each Eu atom beyond its usual error, in our test against measurement.", "Beside the open 4f shell of trivalent Ce, Eu or Yb, the gap in r²SCAN+rVV10 usually opens at the 4f levels, and was 4 to 8 times too narrow in our tests on five oxides.", "r²SCAN+rVV10 can choose the wrong magnetic order, or give one to a crystal that really has none."], "caution": "Some of these results are doubtful; see the notes after them.", "values": {"refractive_index_at_long_wavelengths": 1.75, "electronic_permittivity": 3.05, "refractive_index_at_589_nm": 1.86, "refractive_index_at_589_nm_by_polarisation": {"across c": 1.88, "along c": 1.82}, "birefringence_at_long_wavelengths": 0.045, "birefringence_at_589_nm": 0.062, "abbe_number": 4.4, "onset_of_direct_absorption_at_1_per_μm_eV": 2.84, "onset_above_band_gap_eV": 0.01, "onset_of_direct_absorption_at_10_per_μm_eV": 2.85, "direct_absorption_at_589_nm_per_μm": 0, "efficiency_of_an_ideal_solar_cell_0.5_μm_thick_by_direct_absorption_percent": 6.6}, "structure": {"cell": {"a": 6.905, "c": 11.47}, "sites": [["Eu", "4a", 0.1213, 0.3785, 0], ["H", "4a", 0.0458, 0.8724, 0.043], ["H", "4a", 0.1789, 0.6074, 0.2224], ["H", "4a", 0.3879, 0.5524, 0.1798], ["C", "4a", 0.1301, 0.8757, 0.9621], ["S", "4a", 0.2251, 0.386, 0.6885], ["O", "4a", 0.037, 0.8223, 0.668], ["O", "4a", 0.0962, 0.385, 0.7905], ["O", "4a", 0.1102, 0.4225, 0.5829], ["O", "4a", 0.1741, 0.7182, 0.9135], ["O", "4a", 0.1986, 0.6798, 0.4229], ["O", "4a", 0.257, 0.5833, 0.1533], ["O", "4a", 0.3748, 0.5403, 0.7019]], "relaxed_in": "r²SCAN+rVV10", "starting_structure": "a measured one from the Crystallography Open Database"}, "ground_state": {"method": "r²SCAN+rVV10", "program": "dft", "energy_above_hull_meV_per_atom": 43, "magnetic_order": "ferromagnetic"}, "notes_on_the_results": {"notes": ["Every transition is moved up by 2.39 eV, which makes the least direct gap 2.84 eV, as in HSE06. That is also its band gap, to within 0.02 eV.", "The transition across r²SCAN+rVV10's least direct gap, at X, is forbidden or nearly so: its Kane energy 2|p|²/m is under 0.01 eV. No transition at that point up to 3.0 eV higher has a mean Kane energy of 1 eV. But absorption is strong just above that gap, so the transition across the least direct gap doesn't describe the edge.", "Up to 10 eV, the mean ε₂, smoothed by 0.1 eV, has a peak of 4.0 at 3.0 eV.", "Sunlight (AM1.5G) offers 2.9 mA/cm² above the band gap of 2.83 eV, of which a film 500 nm thick on a mirror, with no reflection at its front, absorbs 2.8. With only the radiative loss of a perfect absorber with that gap, a film's efficiency would be 6.6%. That is as uncertain as the absorption near the edge.", "The shift exceeds the gap that it corrects, so the strength of the absorption near the edge is uncertain. Where that absorption is strong, the index is uncertain too, even at long wavelengths. In a magnet one shift for all transitions is crude, and those within an ion's own shell, which colour many such crystals, are missing. r²SCAN+rVV10 misplaces the f levels of Eu, so the transitions from or to them are unreliable.", "The remaining notes are on the crystal's structure and ground state.", "Its Eu has a moment of about 6 μB, which marks it as trivalent, or nearly so. The real trivalent ion has no moment in its ground state, since its orbital moment, which is left out here, cancels its spin. r²SCAN+rVV10 also puts its one empty majority-spin 4f level at or just above the Fermi level, which closes any real gap or makes it far too narrow."]}, "run_times": {"this_property": ["HSE06 single point with band energies (52 atoms, 18 k-points, bands at 5 k-points, spin-polarised): 3.0 min on 32 vCPUs (Intel Xeon).", "r²SCAN+rVV10 single point with independent-particle optics (52 atoms, 96 k-points, 48-point k-mesh for the optics, 334 bands, k·p interpolation between the k-points, spin-polarised): 4.0 min on 16 vCPUs (Intel Xeon).", "r²SCAN+rVV10 single point with independent-particle optics (52 atoms, 96 k-points, 1 k-point for the optics, 106 empty bands, spin-polarised): 8.8 min on 16 vCPUs (Intel Xeon).", "Together these used 5.0 vCPU-hours."]}}